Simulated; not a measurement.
{"formula": "Ag2HfF6", "space_group": "P-62m", "property": "point defect", "of": {"defect": "interstitial F"}, "method": {"name": "r²SCAN supercell at one k-point, searched from several starting structures in PBEsol, corrected for its size, and set against HSE06's band edges", "program": "VASP 6.6.1, with our DFT code for the band edges and the permittivity, and pydefect 0.10.1 for the correction"}, "notes": ["Charges from +3 to −1 were calculated, in a supercell of 81 atoms whose images lie 10.2 Å apart. There, at one mean-value k-point, away from Γ, VASP relaxed 16 defect structures with PBEsol, and then, with r²SCAN, the best at each charge that the defect held. A relaxation stops, often at its first step in the second functional, once it is predicted to gain under 4 meV more in the first or 8 meV in the second, and that gain is counted. One that runs out of steps may have up to 50 meV left. The size correction (after Kumagai and Oba) uses a static permittivity of 7.4 to 13.4 by axis.", "The band edges are HSE06's, by our DFT code, 4.6 eV apart. Aligned by the mean electrostatic potential, HSE06's valence-band top lies 1.08 eV below r²SCAN's, and its conduction-band bottom 0.55 eV above r²SCAN's, whose gap is 2.93 eV with the supercell's settings. These values leave out spin–orbit coupling, which narrows the ground state's gap by 0.21 eV. Unless it is said below, a deep level stays put while those edges move, so its depth changes by that edge's shift.", "Only its likeliest places were calculated, so a lower one may have been missed. Only the nearest neighbours are listed, so longer bonds may be left out.", "The remaining notes are on the crystal's structure and ground state.", "r²SCAN puts Cu's and Ag's filled d levels too high, so such a compound's gap is typically 1 to 2 eV too narrow, and can close.", "With spin–orbit coupling a gap in r²SCAN is usually too narrow, so it needn't be nearer the real one than the gap without."], "caution": "Some of these results are doubtful; see the notes after them.", "structure": {"cell": {"a": 6.143, "c": 3.411}, "sites": [["Ag", "2c", "1/3", "2/3", 0], ["Hf", "1b", 0, 0, 0.5], ["F", "3f", 0.2279, 0, 0], ["F", "3g", 0.664, 0, 0.5]], "relaxed_in": "r²SCAN", "starting_structure": "a calculated one, made by putting other elements into a structure from the Materials Project or the Crystallography Open Database and relaxing it with the learned potential PET-OMat"}, "values": {"stable_charges": null, "transition_levels": null, "formation_energy_with_fermi_level_at_valence_band_top_eV": null, "formation_energy_with_fermi_level_in_mid_gap_eV": null}, "ground_state": {"method": "r²SCAN", "program": "our DFT code", "energy_above_hull_meV_per_atom": 15, "magnetic_order": "none"}, "notes_on_the_results": {"notes": ["The defect's levels aren't settled, since at a charge of +2 and +1 a run didn't finish or didn't settle.", "The study goes on without counting those runs of the defect, so none of the numbers below is settled. That leaves no calculated state at a charge of +2 and +1, though one there may be stable. It may lie far lower, so any formation energy below may be far too high, and any charge beyond those that were calculated is a guess. As the Fermi level rises through the gap, the defect's charge goes from 0 to −1. (0/−1) lies 2.27 eV above the valence-band top and 2.30 eV below the conduction-band bottom: its hole traps itself on a single Ag (one with 6 F neighbours). That comes from the closed shell's own orbital, counted from the band edge, which avoids the self-interaction that spreads such a carrier. This level moves with that edge, so HSE06's shift is no part of its depth. A missing state could only deepen the acceptor level.", "At a charge of −1, it has 1 Hf at 2.05 Å, 3 F at 2.32 to 2.36 Å and 2 Ag at 2.34 Å, and one F atom has moved 1.1 Å away from it. At a charge of 0 the defect has the trapped hole. 74% of its orbital is on one Ag, with 12% on one F nearby. The Ag's 6 bonds to F, of 2.34 to 2.55 Å, change by between −0.34 and +0.23 Å. The Ag moves 0.18 Å relative to those neighbours.", "Formation energy, not settled: 0.78 eV with the Fermi level in mid-gap (0.79 eV at the valence-band top and −1.50 eV at the conduction-band bottom), under the conditions of growth that favour the defect most, with a chemical potential, counted from the element at 0 K, of −1.73 eV for F, in equilibrium with solid AgF from our own calculations and solid Ag₃F₄ (structure by analogy). Under the conditions that favour it least, it costs 0.28 eV more. Where the energy is below zero, the defect would form until it had moved the Fermi level. These energies put the crystal 7 meV per atom above its competing phases of other formulas, which is within the functional's error, so it is taken as level with them, which narrows the chemical potentials' range or fixes them.", "At a charge of 0 the defect can capture an electron from the conduction-band bottom, which frees 2.30 eV. Its luminescence isn't settled, since its levels aren't, so these numbers are only for information. The atoms then move, by 8.3 amu^½ Å in mass-weighted distance, and give 1.50 eV to phonons, so the emission peaks at 0.79 eV. Of that relaxation, 0.41 eV is the correction for the cell's size, mostly for the ions' polarisation beyond it. The motion and its forces are only those within the cell. By the forces that set off that motion, the phonons' mean energy is 38 meV, and so the Huang–Rhys factor is 40. That makes the band 0.56 eV wide at half its height in the cold, and 0.71 eV at 300 K. The two states' parabolas cross 0.10 eV up, which is the classical barrier to capture without light. Any error in HSE06's gap passes into these energies.", "At a charge of +3, +2 and +1 at least one starting structure didn't settle, or rearranged the whole cell, and is left out.", "The remaining notes are on the crystal's structure and ground state.", "The crystal lies 15 meV per atom above another structure of this formula, one built by analogy with a form of K₂HfF₆, in space group C2/c."], "on_the_method": {"known_error": "This sort of defect wasn't checked systematically, but donors' levels deeper than 0.1 eV were 0.4 eV from measured ones on average, and anion vacancies' 0.6 eV; formation energies were 0.5 eV off for Schottky and Frenkel pairs, nearly all in halides, and a like calculation of neutral oxygen vacancies was 0.8 eV off."}}, "run_times": {"this_property": ["Our DFT code, r²SCAN single point (9 atoms, 112 k-points): 7 s on 4 vCPUs (Intel Xeon 6975P-C).", "Our DFT code, HSE06 single point with band energies (9 atoms, 54 k-points, bands at 1 k-point): 14 s on 16 vCPUs (AMD EPYC).", "Our DFT code, r²SCAN single point with band energies (9 atoms, 225 k-points, bands at 4 k-points): 7 s on 4 vCPUs (Intel Xeon 6975P-C).", "Our DFT code, r²SCAN DFPT Γ-point phonons, permittivity and Born charges with their ground state (9 atoms, 112 k-points, further k-points of its own for the field's response): 44 s on 4 vCPUs (AMD EPYC).", "pydefect, finite-size charge corrections, 19 runs: 2 to 5 s each on 4 vCPUs, summing to 58 s.", "Its runs, timed or not, include those on the perfect crystal, and any on an element, but not those behind its hull of competing phases."]}}